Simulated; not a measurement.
{"formula": "Fe2NiAl4", "space_group": "I4/mmm", "property": "magnetic ground state among collinear orders", "method": {"name": "r²SCAN", "program": "dft", "known_error": "On metals of V to Ni other than oxides and halides in our tests, it told rightly whether a magnet has a net moment or is an antiferromagnet in 82 of 96, made strong magnets' net moments 14% too large on average, and gave moments to 13 of 22 that have no magnetic order. Its competing phases and elements may have used any of our builds. Put on one zero, their energies agreed within 0.13 meV per atom in nine of ten, but about one magnetic run in fifty ended in another state."}, "notes": ["The moments are spins alone, and a site's is that within a sphere whose radius is about 0.4 of its atom's shortest bond.", "r²SCAN puts the magnetic metals Cr, Fe and Co too low in energy beside many of their compounds, so one that has been made can seem unstable, most of all where that element is among its competing phases.", "Plain r²SCAN's moments in the antiferromagnetic metals that we tested were about right where the measured ones are large, but 1 to 2 μB too high where those are about 2 μB or less. Plain r²SCAN also gives moments, small or large, to many metals that have no magnetic order."], "caution": "Some of these results are doubtful; see the notes after them.", "structure": {"cell": {"a": 5.767, "c": 5.691}, "sites": [["Fe", "4c", 0, 0.5, 0], ["Ni", "2a", 0, 0, 0], ["Al", "8f", 0.25, 0.25, 0.25]], "relaxed_in": "r²SCAN", "starting_structure": "a calculated one from the Alexandria database"}, "values": {"magnetic_order": "antiferromagnetic", "kind_of_order_is_decided_in_this_method": true, "net_moment_μB_per_formula_unit": 0.0, "site_moments_μB": {"Fe": [2.01, -2.01]}, "list_of_orders": [{"order": "the ground state's order (spins opposed in all of the Fe–Fe pairs at 2.85 Å and all at 4.08 Å)", "energy_meV_per_magnetic_atom": -176}, {"order": "spins opposed in all of the Fe–Fe pairs at 2.85 Å and none at 4.08 Å (1.5 μB on Fe)", "energy_meV_per_magnetic_atom": -12.1}, {"order": "spins opposed in none of the Fe–Fe pairs at 2.85 Å and all at 4.08 Å", "energy_meV_per_magnetic_atom": -1.6}, {"order": "parallel spins", "energy_meV_per_magnetic_atom": 0}]}, "ground_state": {"method": "r²SCAN", "program": "dft", "energy_above_hull_meV_per_atom": 77}, "notes_on_the_results": {"notes": ["By their coarse meshes of k-points, the list's energies can be several meV off.", "Spins are opposed in all of the Fe–Fe pairs at 2.85 Å and in all at 4.08 Å. The spins form alternating (101) layers, 2.0 Å apart.", "This is the lowest state found from 21 collinear starts. The list's distances and energies, per Fe, are from rougher runs with fewer k-points, on one structure close to the final one. With the two compared states relaxed and with the full k-points, this state lies 124 meV per Fe below parallel spins. The list leaves out further states, from +15.3 up."]}}